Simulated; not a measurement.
{"material": "amorphous Pb₅₀Bi₃₀Te₂₀ oxide", "nominal_atomic_percent": {"Bi": 12.77, "O": 57.45, "Pb": 21.28, "Te": 8.51}, "how_its_cells_were_made": "The learned potential PET-MAD-S 1.6 cooled 6 melts of about 100 atoms (starting temperature 3900 to 4400 K) at 86 to 96 K/ps, with its pressure corrected to DFT's, to 45% of their starting temperature, and then to 300 K in a few ps. VASP, in r²SCAN+rVV10 without spin, then relaxed each glass's atoms and volume at 0 K. Springs kept the hot anions from pairing. So fast a quench leaves more disorder than a real glass has, and the composition may really crystallise or unmix.", "cell": "Number 4 of 6. One cell's values scatter about the glass's.", "atoms_in_the_cell": {"Bi": 14, "O": 59, "Pb": 22, "Te": 8}, "structure": {"method": "A learned potential's quench, last relaxed in r²SCAN+rVV10 by our DFT code.", "cubic_cell_side_angstrom": 12.552, "positions_angstrom": {"Bi": [[4.15, 6.59, 4.44], [8.57, 2.58, 5.67], [5.73, 7.48, 8.44], [2.67, 11.66, 11.93], [8.62, 11.06, 1.12], [1.03, 9.32, 4.56], [4.13, 0.5, 7.13], [11.04, 7.93, 6.43], [7.31, 12.25, 7.06], [12.39, 11.39, 1.93], [0.72, 0.91, 4.71], [7.32, 7.42, 11.84], [1.82, 9.59, 8.55], [5.28, 10.61, 9.62]], "O": [[5.68, 9.71, 3.8], [0.4, 9.01, 6.55], [5.86, 12.43, 8.73], [12.18, 1.53, 9.39], [9.67, 3.68, 9.76], [11.18, 0.39, 3.49], [8.89, 10.68, 3.2], [8.82, 6.89, 6.09], [6.04, 5.76, 0.13], [8.13, 2.58, 3.55], [8.59, 0.52, 5.23], [5.86, 2.25, 1.78], [5.09, 6.4, 6.32], [2.51, 9.99, 10.68], [11.23, 2.24, 12.13], [7.76, 3.09, 12.2], [0.3, 11.43, 4.91], [0.14, 4.44, 1.42], [2.96, 10.54, 4.48], [7.69, 7.47, 3.57], [0.74, 11.35, 12.52], [8.61, 8.17, 9.98], [3.85, 8.36, 8.79], [1.89, 0.26, 2.77], [12.35, 6.77, 2.68], [2.68, 8.04, 5.35], [12.18, 6.26, 5.93], [1.15, 7.64, 9.64], [1.34, 4.43, 8.74], [6.5, 11.32, 1.34], [10.84, 2.89, 5.66], [12.38, 1.01, 6.87], [2.67, 5.22, 4.86], [7.94, 5.69, 10.84], [3.82, 3.25, 8.08], [3.5, 11.14, 7.91], [9.84, 5.58, 3.77], [10.95, 8.75, 4.51], [1.28, 5.15, 11.61], [3.3, 3.9, 0.93], [6.39, 9.55, 8.19], [10.82, 12.42, 0.78], [10.06, 10.22, 11.22], [7.31, 10.55, 10.82], [0.35, 11.32, 9.05], [3.87, 5.61, 9.58], [5.53, 11.92, 5.92], [5.16, 4.85, 2.95], [8.35, 0.61, 1.52], [11.73, 6.83, 12.46], [9.3, 0.54, 10.97], [11.57, 9.54, 1.3], [5.72, 7.82, 10.63], [9.73, 1.59, 7.74], [6.89, 4.55, 8.51], [2.03, 0.6, 10.5], [3.44, 10.86, 1.83], [6.79, 1.72, 6.89], [2.86, 0.52, 5.26]], "Pb": [[12.04, 4.89, 4.14], [6.65, 1.1, 12.55], [9.79, 4.12, 11.92], [6.15, 4.28, 10.91], [1.86, 6.3, 6.74], [12.46, 5.85, 9.99], [8.24, 2.01, 9.48], [3.95, 2.99, 2.84], [4.54, 9.67, 5.93], [10.39, 11.51, 5.02], [10.13, 1.91, 2.22], [5.55, 4.05, 6.83], [5.25, 9.56, 1.68], [7.68, 9.46, 4.66], [12.11, 9.26, 11.66], [8.85, 5.57, 8.76], [3.13, 7.52, 10.83], [4.13, 5.94, 1.19], [6.89, 0.57, 3.38], [10.39, 7.93, 2.44], [7.19, 4.1, 1.93], [1.36, 3.1, 0.03]], "Te": [[11.09, 0.49, 11.47], [1.09, 0.46, 8.83], [0.6, 6.21, 0.97], [8.21, 5.98, 4.6], [2.95, 3.97, 9.57], [8.82, 10.03, 9.83], [11.37, 2.51, 7.51], [3.48, 12.03, 3.43]]}}, "density": {"method": "The volume that VASP's r²SCAN+rVV10 gave after the learned potential's quench.", "known_error": "It was 4% from the measured density (root mean square) in 45 oxide glasses and dense films.", "g_per_cm3": 7.93}, "thermal_conductivity": {"method": "Calculated by the harmonic theory of Allen and Feldman, in r²SCAN+rVV10 without spin, by our plane-wave PAW DFT code. That relaxed the cell's atoms again at its volume, to 0.003 eV/Å, and found its force constants by perturbation theory, at 500 eV and Γ. They were interpolated to 4×4×4 wavevectors, with the long-ranged forces of the Born charges. A mode's diffusivity sums its couplings to the others by the heat flux, and we gave that sum's delta function a Gaussian's standard deviation of 0.6 meV, which is four spacings of the lower half of the modes. The modes have Bose–Einstein statistics, and the structure is frozen at every temperature. Anharmonicity, the long free paths of sound waves, any electrons' heat and a film's interfaces are left out.", "known_error": "It usually reads low, and it failed its check on films. For about 55 bulk oxide glasses at room temperature, it gave a median 0.8 of the measured value, and 0.65 to 1.1 for eight in ten. About a quarter of those were measured as diffusivities, which we multiplied by our own heat capacities. For 19 oxide and nitride films the median was 0.8 too, but that range was 0.5 to 1.6, and it predicted the changes between one laboratory's films no better than assuming none. In–Zn and In–Ga–Zn oxides read 0.45 to 0.75, and no oxide of Hf or Zr could be checked. Other temperatures are nearly unchecked, and the cold values can be much lower still, as Si₃N₄'s was at 100 K.", "cautions": ["Some of these results are doubtful; see the notes after them."], "at_300_k_w_per_m_k": 0.358, "along_x_y_and_z_at_300_k_w_per_m_k": [0.349, 0.332, 0.392], "by_temperature_w_per_m_k": {"100 K": 0.217, "150 K": 0.274, "200 K": 0.314, "250 K": 0.34, "300 K": 0.358, "400 K": 0.379, "500 K": 0.39, "600 K": 0.397}, "notes_on_the_results": {"cautions": ["In this cell, some interpolated modes away from Γ are imaginary, and are left out."]}}, "dielectric_response": {"method": "Perturbation theory in r²SCAN+rVV10 by our DFT code, on a shifted 2×2×2 mesh, with the ions' part from the harmonic modes at Γ. One soft mode can dominate that part in a cell.", "known_error": "These weren't themselves checked against measurements. In 356 oxide cells both constants were a median 2% above those of a method in VASP, whose static constant erred by about 25% against measured oxides. That one was 1.6 to 1.8 times too high for five of nine films with much La or Zr, and only 0.4 to 0.6 of the four highest measured constants, those of Nb₂O₅, SrTa₂O₆, LaLuO₃ and a bismuth borate.", "electronic_dielectric_constant": 5.11, "static_dielectric_constant": 27.4, "mean_born_charges_e": {"Bi": 3.78, "O": -2.45, "Pb": 2.86, "Te": 3.54}}, "run_times": ["r²SCAN+rVV10 relaxation, perturbation theory with a field and Allen–Feldman sums in our DFT code (103 atoms): 2,463 s on 16 vCPUs (AMD EPYC)."]}